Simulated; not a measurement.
{"formula": "BiPuCl6", "space_group": "R-3", "property": "relaxed structure and formation energy", "method": {"name": "r²SCAN+rVV10", "program": "dft", "known_error": "On compounds of Pa to Cm in our tests, with or without rVV10, it missed over 50 measured formation enthalpies by 0.07 to 0.08 eV per atom and 147 volumes by 2.2% on average."}, "notes": ["A learned potential took the relaxation's first steps, and DFT finished it. No distortion of lower symmetry was looked for, except any that an order of spins or orbitals brings, so the crystal may be unstable against one.", "The values with spin–orbit coupling rest on a further run, with no atom moved and the spins started along c. All the others leave it out. With Pa to Cm we haven't tested the coupling's effect on the formation energy against measurement, and it can differ much between functionals and between programs.", "The hull is built from a list of measured and predicted phases of these elements, in the same method. Most of those were relaxed by a learned potential and then loosely by DFT, which in a few left the potential's cell as it was.", "In our tests the cohesive energies of Th to Cm missed by up to 1 eV per atom.", "Without spin–orbit coupling, which lowers free atoms of Tl, Pb, Bi and Po, the cohesive energy is too high.", "The density takes Pu's mass number as 244.", "Our list of phases has no other structure of this formula, so none was compared.", "A partly filled 5f shell has several states in r²SCAN, and a calculation can end in one that is up to 0.1 eV per atom above the lowest, with another gap and another ranking of the magnetic orders.", "The moments on plutonium are the spins alone, without the orbital moment, which opposes the spin and is usually as large or larger. The real moments on plutonium, and their order, may be quite different, or they may vanish. With five 5f electrons plutonium's real moment is about 1 μB at most, and with six it is zero, so a larger spin here doesn't mean a larger real moment.", "Plutonium has no stable isotope, so this crystal is radioactive.", "Its two gaps alone don't show whether spin–orbit coupling has inverted the bands.", "With spin–orbit coupling a gap in r²SCAN+rVV10 is usually too narrow, unless the bands are inverted, so it needn't be nearer the real one than the gap without.", "r²SCAN+rVV10 can choose the wrong magnetic order, or give one to a crystal that really has none."], "caution": "Some of these results are doubtful; see the notes after them.", "structure": {"cell": {"a": 6.553, "c": 18.723}, "sites": [["Bi", "3a", 0, 0, 0], ["Pu", "3b", 0, 0, 0.5], ["Cl", "18f", 0.0004, 0.3204, 0.2505]], "relaxed_in": "r²SCAN+rVV10", "before_relaxation": {"source": "a calculated one from the Alexandria database", "space_group": "R-3", "cell": {"a": 6.783, "c": 19.068}, "sites": [["Bi", "3a", 0, 0, 0], ["Pu", "3b", 0, 0, 0.5], ["Cl", "18f", 0.0034, 0.3448, 0.2506]]}}, "values": {"formation_energy_eV_per_atom": -1.813, "energy_above_hull_meV_per_atom": 59, "cohesive_energy_eV_per_atom": 3.58, "band_gap_eV": 1.0, "gap_is_direct": false, "least_direct_gap_eV": 1.02, "density_g_per_cm3": 4.76, "volume_Å3_per_atom": 29.01, "magnetic_order": "ferromagnetic", "kind_of_order_is_decided_in_this_method": false, "net_moment_μB_per_formula_unit": 5.0, "formation_energy_with_spin_orbit_eV_per_atom": -1.744, "band_gap_with_spin_orbit_eV": 0.74, "dimensions_of_bonding": 3, "is_polar": false, "nearest_neighbours_Å": {"Bi–Cl": 2.72, "Pu–Cl": 2.72}, "neighbours": {"Bi": "6 Cl at 2.72 Å [BiCl₆ octahedron]", "Pu": "6 Cl at 2.72 Å [PuCl₆ octahedron]", "Cl": "1 Bi at 2.72 Å and 1 Pu at 2.72 Å"}, "lowest_mixture_of_other_formulas": [{"formula": "BiCl3", "space_group": "Cmc2_1", "share_of_atoms": 0.5, "formation_energy_eV_per_atom": -1.23, "structure_is_from": "our own calculations"}, {"formula": "PuCl3", "space_group": "P6_3/m", "share_of_atoms": 0.5, "formation_energy_eV_per_atom": -2.514, "structure_is_from": "the Materials Project"}], "energy_above_that_mixture_meV_per_atom": 59}, "notes_on_the_results": {"notes": ["Through its 6 Cl, Bi shares corners with 6 Pu. Through its 6 Cl, Pu shares corners with 6 Bi.", "The formation energy is relative to rhombohedral Bi, distorted δ-Pu (not its usual form, antiferromagnetic in r²SCAN+rVV10, unlike the real metal) and Cl₂ molecules.", "The magnetic order is undecided, since the lowest states are too close to rank with confidence.", "A distortion to a lower symmetry strains the crystal by up to 0.5% and shifts atoms by up to 0.01 Å, which is averaged out in the structure that is given. Before that averaging, Pu has 6 Cl (4 at 2.72 and 2 at 2.74 Å).", "The band gap is indirect, from the zone-boundary point k = (0.5, 0, 0.5) to the zone-boundary point k = (0, 0.5, 1). Both edges of the gap belong to the majority spin. The least direct gap within one spin lies at the zone-boundary point k = (0, 0.5, 1). r²SCAN puts the filled 5f levels of plutonium too high and the empty ones too low, so the real gap may be much wider than r²SCAN's, as it was by 1.5 to 2 eV in our tests of three dioxides. Here k is in the reciprocal axes of the conventional cell."]}, "run_times": {"relaxation_and_ground_state": ["The learned potential PET-OMat, first guess at the structure, which DFT may not use (8 atoms): 10 s on 4 vCPUs (AMD EPYC).", "r²SCAN+rVV10 single point, 4 runs (8 atoms, spin-polarised): from 40 s (98 k-points, light settings) to 48 s (128 k-points, light settings) on 4 vCPUs (Intel Xeon), summing to 3.0 min.", "r²SCAN+rVV10 single point, 13 runs (spin-polarised): from 13 s (16 atoms, 49 k-points, light settings) to 5.2 min (32 atoms, 64 k-points, light settings) on 16 vCPUs (Intel Xeon), summing to 23 min.", "r²SCAN+rVV10 relaxation, 3 runs (spin-polarised): from 94 s (8 atoms, 98 k-points, 6 steps) to 9.9 min (32 atoms, 24 k-points, 5 steps) on 16 vCPUs (Intel Xeon), summing to 19 min.", "r²SCAN+rVV10 single point with band energies, 3 runs (8 atoms, spin-polarised): from 41 s (60 k-points, bands at 18 k-points) to 2.8 min (180 k-points, bands at 261 k-points) on 16 vCPUs (Intel Xeon), summing to 4.8 min.", "r²SCAN+rVV10+SOC single point with band energies, 2 runs (8 atoms, 60 k-points): 4.8 min (bands at 18 k-points) and 5.7 min (with a search for the band edges over many further k-points) on 16 vCPUs (Intel Xeon).", "Together these used 15 vCPU-hours."]}}